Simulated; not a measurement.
{"formula": "Nb3V8Ru", "space_group": "R3m", "property": "orbital make-up of the electronic states", "method": {"name": "r²SCAN, with Löwdin's projections of the states", "program": "our DFT code", "known_error": "In our tests on 61 crystals, our DFT code and VASP agreed within 0.05 eV on a centre and 1 point on a share nine times in ten, but another choice of orbitals often changes a share by 10 to 60% of itself, and typically moves a centre by 0.1 eV, or by 0.3 for an early metal's d and 0.7 for a metal's p."}, "notes": ["Our DFT code projects the states on free atoms' orbitals, made orthogonal by Löwdin's method, and our own script averages over energy, so counts and shares are approximate.", "A shell's centre is the mean energy of the middle 80% of its filled states, over all its element's atoms, and its marks are the means around their 10% and 90% points. Its count includes its share of the bonds, so a formally empty shell has one too.", "Energies are from the Fermi level, and states are counted down to −12 eV, or −17 for Nb 4d and V 3d. A shell may have gaps between its marks, so its centre is a mean and needn't be a level. Weight in a distant band can pull a mark far out, and the centre too.", "Densities of states are of both spins, and are converged to about 5%, except beside narrow peaks and in dips. Those at the Fermi level are averaged over about 0.1 eV, so beside a steep edge they take in its tail.", "The rest of the states lies in shells that aren't named, such as most elements' outer s, or in no orbital, as between the atoms. Most metals' empty p shells aren't projected on, so their neighbours' counts and shares take in part of that weight."], "values": {"filled_shells": {"Nb 4d": {"electrons_per_atom": 4.2, "centre_eV": -1.84, "lower_mark_eV": -3.6, "upper_mark_eV": -0.7}, "V 3d": {"electrons_per_atom": 4.0, "centre_eV": -1.53, "lower_mark_eV": -3.3, "upper_mark_eV": -0.5}, "Ru 4d": {"electrons_per_atom": 7.2, "centre_eV": -2.59, "lower_mark_eV": -3.7, "upper_mark_eV": -1.2}}, "states_at_the_fermi_level_per_eV_per_atom": 0.56, "mean_states_per_eV_per_atom_in_ranges_from_the_fermi_level": {"−1.5 to 0 eV": 1.5, "−0.3 to 0 eV": 0.49, "0 to 0.3 eV": 0.75, "0 to 1.5 eV": 1.01}, "shares_at_the_fermi_level_percent": {"V 3d": 63, "Nb 4d": 19, "Ru 4d": 9, "the rest": 9}, "states_at_the_fermi_level_per_eV_per_atom_of_its_element": {"Nb 4d": 0.42, "V 3d": 0.54, "Ru 4d": 0.59}}, "structure": {"cell": {"a": 5.005, "c": 24.343}, "sites": [["Nb", "3a", 0, 0, 0], ["Nb", "3a", 0, 0, 0.1252], ["Nb", "3a", 0, 0, 0.5004], ["V", "3a", 0, 0, 0.312], ["V", "3a", 0, 0, 0.8136], ["V", "9b", 0.1671, 0.8329, 0.3944], ["V", "9b", 0.1664, 0.8336, 0.8975], ["Ru", "3a", 0, 0, 0.625]], "relaxed_in": "r²SCAN", "starting_structure": "a calculated one from the Alexandria database"}, "ground_state": {"method": "r²SCAN", "program": "our DFT code", "energy_above_hull_meV_per_atom": 91, "magnetic_order": "none"}, "notes_on_the_results": {"notes": ["Within 1.5 eV of the Fermi level the density of states, per eV and atom and averaged over about 0.1 eV, is highest (2.04) at −0.95 eV. It stays above half of that from −2.38 to −0.33 eV, which reaches beyond those 1.5 eV. Within 1.5 eV of the Fermi level it is lowest (0.46) at −0.15 eV."]}, "run_times": {"this_property": ["Our DFT code, r²SCAN single point with density of states (12 atoms, 8×8×8 k-mesh, 15×15×15 k-mesh for the density of states): 1.8 min on 16 vCPUs (Intel Xeon)."]}}